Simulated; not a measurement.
{"formula": "Y2Ru3Ir", "space_group": "P6_3/mmc", "property": "surface energy and work function", "of": {"face": "(1 0 -1 0)", "termination": "Y2Ru, with 2 Ru at 0.75 Å beneath it as cut"}, "method": {"name": "r²SCAN on a slab", "program": "dft", "known_error": "In our r²SCAN tests, work functions were 0.2 eV too low on average and up to 0.7 (37 faces of 16 crystals), and five elements' mean surface energies within 21% of measurement; compounds' are untested."}, "notes": ["The surface stress is rough: in our test on one face of a metal, it went from 0.8 to 1.9 N/m with the mesh and the thickness.", "The cut breaks 25.6 Y–Ru (3.07 to 3.23 Å), 8.5 Ru–Ru (2.54 Å), 8.5 Y–Ir (3.08 Å) and 8.5 Y–Y (3.26 Å) bonds per nm², for the two new faces together.", "The slab is bare and stoichiometric. A learned potential (PET-OMat) chose its cut and starting positions, from which r²SCAN relaxed it. A reconstruction may have been missed, and no other thickness was tried.", "The values leave out spin–orbit coupling."], "caution": "The crystal's structure or ground state is in some doubt; see the notes after the results.", "values": {"surface_energy_J_per_m2": 2.1, "work_function_eV": 3.15, "tensile_surface_stress_averaged_over_directions_N_per_m": 3.8, "outer_atoms_move_out_from_slab_middle_A": {"Y": 0.09, "Ru": -0.09}}, "structure": {"cell": {"a": 5.216, "c": 8.989}, "sites": [["Y", "4f", "1/3", "2/3", 0.0697], ["Ru", "6h", 0.829, 0.658, 0.25], ["Ir", "2a", 0, 0, 0]], "relaxed_in": "r²SCAN", "starting_structure": "a guess, made by putting other elements into another crystal's structure, and relaxing or resizing it with learned potentials", "slab": {"atoms": 36, "thickness_A": 13.6, "surface_cell": {"a": 5.22, "b": 8.99, "gamma": 90.0}}}, "ground_state": {"method": "r²SCAN", "program": "dft", "energy_above_hull_meV_per_atom": 0, "magnetic_order": "none"}, "notes_on_the_results": {"notes": ["The remaining notes are on the crystal's structure and ground state.", "Learned potentials relaxed some other structures of this formula and put them higher, and DFT didn't calculate them, so one may still be lower."]}, "run_times": {"this_property": ["The learned potential PET-OMat, first guess at the structure, which DFT may not use (12 atoms): 10 s on 4 vCPUs (AMD EPYC).", "The learned potential PET-OMat, screening and relaxations of candidate slabs, 3 runs (at most 112 atoms): from 44 s (1 face) to 3.0 min (12 faces) on 16 vCPUs (AMD EPYC), summing to 5.1 min.", "r²SCAN relaxation in a fixed cell, 5 runs (cell with vacuum): from 26 s (24 atoms, 49 k-points, 6 steps) to 3.3 min (72 atoms, 16 k-points, 6 steps) on 16 vCPUs (Intel Xeon), summing to 8.3 min.", "r²SCAN single point, 10 runs: from 13 s (12 atoms, 968 k-points) to 5.6 min (72 atoms, 36 k-points, cell with vacuum) on 16 vCPUs (Intel Xeon), summing to 17 min.", "Together these used 8.2 vCPU-hours.", "These runs were for 5 cuts of its faces together."]}}